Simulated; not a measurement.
{"formula": "BaZnGa2Ge", "space_group": "Imm2", "property": "Bader charges", "method": {"name": "r²SCAN, with Bader's analysis of the density", "program": "our DFT code", "known_error": "In our tests on over 100 crystals, our DFT code's and VASP's mean charges of an element differed by 0.01 e in the median, and by about 0.3 e at most, in perchlorates, where our DFT code's match a calculation with all the electrons."}, "notes": ["Sites are numbered by element in the order of the structure's list, and are given only where an element's atoms differ by 0.05 e or more.", "A Bader charge is not an oxidation state: in a salt it's usually smaller, and in an alloy it also counts how the atoms share the space.", "Our own script averages the atoms' charges, and gives any maximum of the density on a bond between two like atoms of a non-metal or metalloid to those atoms.", "Electrons between the atoms, as in an electride, count as an atom's unless the density has a maximum there."], "structure": {"cell": {"a": 4.57, "b": 4.561, "c": 10.574}, "sites": [["Ba", "2a", 0, 0, 0], ["Zn", "2b", 0, 0.5, 0.2515], ["Ga", "2a", 0, 0, 0.3732], ["Ga", "2b", 0, 0.5, 0.7512], ["Ge", "2a", 0, 0, 0.6183]], "relaxed_in": "r²SCAN", "starting_structure": "a calculated one from the Alexandria database"}, "values": {"mean_charges_e": {"Ba": 1.23, "Zn": -0.03, "Ga": -0.2, "Ge": -0.8}, "charges_of_unlike_sites_e": {"Ga1": -0.33, "Ga2": -0.07}, "mean_basin_volumes_Å3": {"Ba": 25.8, "Zn": 18.2, "Ga": 20.5, "Ge": 25.1}}, "ground_state": {"method": "r²SCAN", "program": "our DFT code", "energy_above_hull_meV_per_atom": 21, "magnetic_order": "none"}, "run_times": {"this_property": ["Our DFT code, r²SCAN single point with Bader charges (5 atoms, 864 k-points): 38 s on 4 vCPUs (AMD EPYC)."]}}